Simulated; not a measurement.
{"formula": "AgScP2O7", "space_group": "C2", "property": "electronic permittivity and Born charges", "method": {"name": "HSE06 perturbation theory, with the ions held, on the structure from r²SCAN", "program": "dft", "known_error": "In our tests of HSE06 on 19 crystals without moments, the electronic permittivity was typically 2% from the measured one, and at worst 35% too low."}, "notes": ["The indices and the reflectance, at normal incidence, hold well below the gap and above the vibrations, and the polarisability is by Clausius and Mossotti's relation. A single permittivity is a mean over directions, and the single index and the reflectance follow from the mean electronic permittivity. The principal indices are listed lowest first, and the birefringence is their spread.", "Tensors have x along a and y in the plane of a and b, and a Born tensor is that of the atom at its site's listed position, with a row for each direction of the field. An element's sites are numbered in the structure's order.", "The structure's stability wasn't tested in HSE06.", "The remaining notes are on the crystal's structure and ground state.", "r²SCAN puts Cu's and Ag's filled d levels too high, so such a compound's gap is typically 0.8 to 1.5 eV too narrow, and can close."], "values": {"electronic_permittivity": 3.06, "refractive_index": 1.75, "principal_refractive_indices": [1.734, 1.752, 1.759], "birefringence": 0.025, "reflectance_below_the_gap": 0.074, "electronic_polarisability_Å3_per_formula_unit": 12.9, "electronic_permittivity_tensor": [[3.05, 0, 0.04], [0, 3.07, 0], [0.04, 0, 3.05]], "born_charges_e": [{"site": "Ag", "mean": 1.32, "tensor": [[1.26, 0, 0.23], [0, 1.39, 0], [0.29, 0, 1.32]]}, {"site": "Sc", "mean": 4.13, "tensor": [[4.14, 0, 0.1], [0, 4.18, 0], [-0.01, 0, 4.08]]}, {"site": "P", "mean": 4.0, "tensor": [[4.05, -0.08, -0.04], [-0.43, 3.79, -0.07], [-0.01, -0.17, 4.16]]}, {"site": "O1", "mean": -1.95, "tensor": [[-3.29, 0, 0.66], [0, -1.25, 0], [0.59, 0, -1.31]]}, {"site": "O2", "mean": -1.89, "tensor": [[-1.6, -0.16, -0.83], [-0.16, -1.54, -0.14], [-0.82, -0.27, -2.53]]}, {"site": "O3", "mean": -1.92, "tensor": [[-1.39, 0.34, -0.18], [0.47, -2.61, 0.94], [-0.21, 0.98, -1.77]]}, {"site": "O4", "mean": -1.94, "tensor": [[-2.11, -0.41, 0.56], [-0.41, -1.8, 0.7], [0.61, 0.71, -1.9]]}]}, "structure": {"cell": {"a": 6.813, "b": 8.518, "c": 4.669, "beta": 100.95}, "sites": [["Ag", "2a", 0, 0, 0], ["Sc", "2a", 0, 0.6177, 0], ["P", "4c", 0.2007, 0.2852, 0.417], ["O", "2b", 0, 0.212, 0.5], ["O", "4c", 0.1481, 0.7913, 0.2994], ["O", "4c", 0.1498, 0.443, 0.2728], ["O", "4c", 0.2385, 0.6635, 0.7899]], "relaxed_in": "r²SCAN", "starting_structure": "a calculated one from the Open Quantum Materials Database"}, "ground_state": {"method": "r²SCAN", "program": "dft", "energy_above_hull_meV_per_atom": 15, "magnetic_order": "none"}, "notes_on_the_results": {"notes": ["The remaining notes are on the crystal's structure and ground state.", "The crystal lies 15 meV per atom above another structure of this formula, one built by analogy with a form of AgInP₂O₇, in space group P2_1/c."]}, "run_times": {"this_property": ["HSE06 single point (11 atoms, 24 k-points): 17 s on 16 vCPUs (Intel Xeon).", "HSE06 DFPT permittivity and Born charges with their ground state (11 atoms, 24 k-points, further k-points of its own for the field's response): 27 s on 16 vCPUs (Intel Xeon).", "Together these used 12 vCPU-minutes."]}}